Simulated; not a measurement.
{"kind": "a ferroelectric domain wall's energy and its barrier to moving", "material": "ZrO₂", "phase": "the polar orthorhombic phase (Pca2₁), with its long axis a, its polar and spacer layers of oxygen stacked along b, and its polar axis c. Its non-polar parent is taken as the cubic fluorite", "condition": "a bulk crystal strained across its polar axis, by 0% along a and −1.5% along b, with c relaxed, as in a film", "wall": "180° wall on (010), with the tetragonal pattern reversed and the polar layers shifted by half a cell", "domains": "B is A under the operation (−a,−b,−c) about a cation's site of the cubic fluorite. The tetragonal pattern is the oxygen columns' alternating shift along a.", "route": "As the wall moves, each oxygen stays within its own tetrahedron of cations.", "method": "Plane-wave PAW DFT at 0 K, with no applied field and no zero-point energy, in our DFT code, whose builds are named with the runs below. The main method is r²SCAN+rVV10, on whose forces the structures were relaxed. The periodic cell has 132 sites and two walls, and is 55 Å long. Its first two vectors are the single domain's, and its third was free, under that domain's own stress, so that the energies are enthalpies. The two domains were joined at a plane and relaxed. After a first, narrower search, the learned potential PET-MAD relaxed 180 shaken or shifted copies of one wall, in 2 rounds that each began from the lowest form so far. DFT relaxed 2 forms, that of the first search included, each with the second wall made an image of the first, and the wall's energy is half of the cell's excess. A form was barred if it changed the middle of a domain, moved the wall, left over 11.5 Å with no polar row, had a monoclinic layer or reversed the polarisation more than once. The step is a climbing elastic band of 15 images, on which one wall moves by 4.98 Å to its next like place, everywhere at once. PET-MAD relaxed 12 starting paths, and DFT 2 of them, with steps that the potential proposed. For those starts and steps, a rough term for long-range electric fields was added to the potential. r²SCAN and PBEsol each relaxed the main method's form again, on its own relaxed crystal's lattice, and its band too if that form lasted. The values in LDA and HSE06 are single points on the main method's structures, stretched to each one's own lattice, which tend to agree better than separate relaxations would. Our DFT code's energies are on a 4×4×1 k-mesh through Γ, where the relaxations had it shifted, at a cutoff of 540 eV (510 in HSE06). Its search for lower electronic states was on for each of those points, which were closed shells, without spin. A real wall moves far more easily, by small nuclei and with the help of heat.", "numerical_checks": "In a few early wurtzites and PbTiO₃, VASP's wall energies and barriers on the same structures lay within 3% of these. In 19 walls a search three times as wide changed no energy by over 0.1%, and lowered no barrier by over 3.4 mJ/m² (7%). In short cells of 17 wurtzites and PbTiO₃ the RPA's wall energies lay 3 to 14% over r²SCAN's, and its barriers within 9%. In AgI, CuI and CuBr its energies were 25 to 290% higher, and its barriers up to 41%. In nine fluorites its energies lay within 3%, but for the Pbca wall's, which were about 10 mJ/m² (35 to 71%) lower, and its barriers were up to 54% higher. In longer cells GaN's values moved by under 1%, and the energy and barrier of PbTiO₃'s 90° wall by 1.5 and 11%.", "series": ["The 180° wall on (010), with the tetragonal pattern reversed and the polar layers shifted by half a cell, moving so that each oxygen stays within its own tetrahedron of cations, in bulk ZrO₂ that is strained across its polar axis, changing the strain along b"], "lab_check": "No measured wall energy, barrier or binding energy was found for HfO₂ or ZrO₂, so these values are unchecked. Of the first twelve 180° walls calculated in Hf₀.₅Zr₀.₅O₂, the main method's lowest is the one that is locally Pbca, which is the one that has been imaged (PMC8814215). That is a weak test, since earlier calculations agree. A preprint's line scans find more La at two of HfO₂'s walls than in the domains (arXiv:2603.15041), and our mark, set beforehand, was that La paired with a vacancy binds by over 0.05 eV at more than half of the walls. It does so at four of the six that were calculated, one of them by only 0.07 eV, and the other two give no binding, since the vacancy hops. That too is weak, as it tests only a sign, and our rule for telling a hop was settled after those runs.", "doubts": ["A step of this wall has several routes, often within about a tenth of each other, which the methods rank differently. All follow the main method's here, so another's own barrier can be lower, the LDA's perhaps by a third."], "barrier_to_one_step_mJ_per_m2": {"r²SCAN+rVV10": 437.9, "r²SCAN": 426.7, "PBEsol": 406.9, "LDA": 371.0, "HSE06": 433.2}, "frame": "The wall lies in the xy plane, with the domain A above it and B below, and a step moves it upwards, so that B grows. From the non-polar parent, A's cations are shifted against its anions towards +x, and B's towards −x, and at a 90° wall both towards +z as well. A row is a line of atoms along x.", "in_r²SCAN+rVV10": {"single_domain": {"lattice_Å": {"a": 5.271, "b": 4.984, "c": 5.109}, "tensile_stress_GPa": {"a": -1.7, "b": -5.1, "c": 0.0}, "change_of_polarisation_as_the_wall_passes_by_Berry_phases_µC_per_cm2": 113.4}, "expansion_across_the_wall_pm": 6, "offset_of_A's_cation_lattice_from_B's_along_x_and_y_pm": [-11, 0], "form": "The wall has split in two. The polarisation reverses across one spacer layer, as in the antipolar phase (Pbca), and the extra layer lies within one domain, between polar layers of the same sign.", "rows_across_the_wall": {"columns": "element, height above the wall (Å), shift along x (Å) from the middle of its four cations in the cubic parent", "rows": ["O -6.5 0.000", "O -6.5 0.000", "O -4.0 0.626", "O -4.0 0.638", "O -1.5 0.015", "O -1.5 -0.019", "O 1.0 -0.590", "O 1.0 -0.537", "O 3.4 0.001", "O 3.4 -0.088", "O 5.9 -0.139", "O 5.9 -0.009", "O 8.4 -0.463", "O 8.4 -0.515"]}, "bonds_and_charges": {"about": "An ion's neighbours are the counter-ions within 1.27 times the mean of its three shortest bonds.", "in_a_domain": {"Zr": {"ions_by_number_of_neighbours": {"7": 4}, "shortest_mean_longest_bond_Å": [2.024, 2.154, 2.238], "least_and_most_Bader_charge": [2.69, 2.69]}, "O": {"least_and_most_Bader_charge": [-1.35, -1.34]}}, "within_2.9_Å_of_the_wall": {"Zr": {"ions_by_number_of_neighbours": {"7": 6}, "shortest_mean_longest_bond_Å": [2.01, 2.156, 2.304], "least_and_most_Bader_charge": [2.69, 2.69]}, "O": {"least_and_most_Bader_charge": [-1.35, -1.33]}}, "the_same_at_the_top_of_the_step": {"Zr": {"ions_by_number_of_neighbours": {"7": 2, "8": 4}, "shortest_mean_longest_bond_Å": [2.055, 2.214, 2.513], "least_and_most_Bader_charge": [2.69, 2.72]}, "O": {"least_and_most_Bader_charge": [-1.36, -1.34]}}}, "step": {"wall's_area_in_the_cell_Å2": 26.9, "images'_energies_meV": [0, 46, 172, 378, 616, 736, 645, 586, 428, 298, 233, 197, 186, 186, 129, 42, -2], "share_of_the_step's_dipole_by_formal_charges": [0.0, 0.04, 0.08, 0.17, 0.27, 0.36, 0.48, 0.63, 0.74, 0.82, 0.84, 0.86, 0.9, 0.94, 0.98, 1.0, 1.0], "furthest_move": "O, by 1.79 Å", "order": "The cell's 2 moving rows go partly out of step.", "field_that_would_tilt_every_image_below_the_start_to_first_order_MV_per_cm": 24.0}}, "in_r²SCAN": {"lattice_Å": {"a": 5.286, "b": 4.996, "c": 5.123}, "tensile_stress_GPa": {"a": -1.6, "b": -5.1, "c": 0.0}, "change_of_polarisation_as_the_wall_passes_by_Berry_phases_µC_per_cm2": 109.1}, "in_PBEsol": {"lattice_Å": {"a": 5.256, "b": 4.974, "c": 5.097}, "tensile_stress_GPa": {"a": -1.7, "b": -4.9, "c": 0.0}, "change_of_polarisation_as_the_wall_passes_by_Berry_phases_µC_per_cm2": 114.6}, "band_edges": {"about": "On the k-mesh, with the potentials lined up in the middles of the domains.", "r²SCAN+rVV10": {"gap_of_a_single_domain_eV": 4.375, "gap_of_the_cell_with_walls_eV": 4.237, "shifts_of_its_valence_and_conduction_edges_eV": [0.09, -0.04]}, "HSE06": {"gap_of_a_single_domain_eV": 5.497, "gap_of_the_cell_with_walls_eV": 5.347, "shifts_of_its_valence_and_conduction_edges_eV": [0.1, -0.05]}}, "structure_in_r²SCAN+rVV10": {"about": "The atoms within 5.5 Å of the plane where the domains were joined, in Å.", "cell": [[5.109, 0.0, 0.0], [0.0, 5.271, 0.0], [-0.001, 0.0, 54.943]], "atoms": ["Zr 0.155 -0.173 -5.094", "Zr 2.710 2.808 -5.094", "O 2.048 1.970 -3.367", "O 4.603 0.665 -3.368", "O 2.060 4.602 -4.144", "O 4.615 3.304 -4.144", "Zr 0.135 2.459 -2.416", "Zr 2.689 0.176 -2.416", "O 1.407 1.261 -1.050", "O 3.962 1.373 -1.050", "O 1.374 4.018 -1.495", "O 3.928 3.888 -1.495", "Zr 0.095 -0.167 -0.128", "Zr 2.650 2.802 -0.128", "O 0.737 0.703 1.566", "O 3.292 1.931 1.566", "O 0.790 3.344 0.867", "O 3.345 4.562 0.867", "Zr 0.005 2.513 2.537", "Zr 2.560 0.122 2.537", "O 1.334 1.530 3.841", "O 3.888 1.105 3.841", "O 1.245 4.135 3.605", "O 3.799 3.772 3.605", "Zr 0.106 -0.017 4.972", "Zr 2.661 2.652 4.972"]}, "run_times": ["r²SCAN+rVV10 relaxation of the unit cell in our DFT code, with starts or steps proposed by the learned potential PET-MAD, and its Berry phases, 2 runs (12 atoms): 42 to 51 s each on 8 vCPUs (AMD EPYC).", "r²SCAN+rVV10 relaxations and elastic bands of a clean wall in our DFT code, with starts or steps proposed by the learned potential PET-MAD and a rough term for long-range fields (132 atoms): 27,127 s on 16 vCPUs (Intel Xeon).", "search for a wall's forms by the learned potential PET-MAD, with a rough term for long-range fields, 2 runs (132 atoms): 480 to 966 s each on 16 vCPUs (AMD EPYC, Intel Xeon).", "r²SCAN+rVV10 relaxation of a clean wall in our DFT code, with starts or steps proposed by the learned potential PET-MAD, 3 runs (132 atoms): 112 to 498 s each on 16 vCPUs (AMD EPYC, Intel Xeon).", "search for a wall's paths by the learned potential PET-MAD, with a rough term for long-range fields (132 atoms): 1,203 s on 16 vCPUs (Intel Xeon).", "r²SCAN+rVV10 elastic band of a clean wall in our DFT code, with starts or steps proposed by the learned potential PET-MAD and a rough term for long-range fields, 2 runs (132 atoms): 3,134 to 7,578 s each on 16 vCPUs (AMD EPYC, Intel Xeon).", "r²SCAN+rVV10 single points in our DFT code, with a search for lower electronic states (132 atoms): 539 s on 16 vCPUs (AMD EPYC).", "LDA relaxation of the unit cell in our DFT code, with starts or steps proposed by the learned potential PET-MAD, and its Berry phases, 2 runs (12 atoms): 42 to 120 s each on 8 vCPUs (AMD EPYC, Intel Xeon).", "LDA single points in our DFT code, with a search for lower electronic states (132 atoms): 141 s on 16 vCPUs (AMD EPYC).", "HSE06 relaxation of the unit cell in our DFT code, with starts or steps proposed by the learned potential PET-MAD, 2 runs (12 atoms): 51 to 73 s each on 8 vCPUs (AMD EPYC).", "HSE06 single points in our DFT code, with a search for lower electronic states (132 atoms): 107 s on one H100.", "r²SCAN relaxation of the unit cell in our DFT code, with starts or steps proposed by the learned potential PET-MAD, and its Berry phases, 2 runs (12 atoms): 49 to 427 s each on 8 vCPUs (AMD EPYC, Intel Xeon).", "r²SCAN relaxations and elastic bands of a clean wall in our DFT code, with starts or steps proposed by the learned potential PET-MAD and a rough term for long-range fields (132 atoms): 15,115 s on 16 vCPUs (Intel Xeon).", "r²SCAN relaxation of a clean wall in our DFT code, with starts or steps proposed by the learned potential PET-MAD, 2 runs (132 atoms): 164 to 228 s each on 16 vCPUs (AMD EPYC, Intel Xeon).", "r²SCAN elastic band of a clean wall in our DFT code, with starts or steps proposed by the learned potential PET-MAD and a rough term for long-range fields (132 atoms): 3,569 s on 16 vCPUs (Intel Xeon 6975P-C).", "r²SCAN single points in our DFT code, with a search for lower electronic states (132 atoms): 887 s on 16 vCPUs (Intel Xeon 6975P-C).", "PBEsol relaxation of the unit cell in our DFT code, with starts or steps proposed by the learned potential PET-MAD, and its Berry phases, 2 runs (12 atoms): 51 to 59 s each on 8 vCPUs (AMD EPYC).", "PBEsol relaxations and elastic bands of a clean wall in our DFT code, with starts or steps proposed by the learned potential PET-MAD and a rough term for long-range fields (132 atoms): 18,820 s on 16 vCPUs (Intel Xeon).", "PBEsol relaxation of a clean wall in our DFT code, with starts or steps proposed by the learned potential PET-MAD, 2 runs (132 atoms): 87 to 112 s each on 16 vCPUs (AMD EPYC).", "PBEsol elastic band of a clean wall in our DFT code, with starts or steps proposed by the learned potential PET-MAD and a rough term for long-range fields (132 atoms): 1,437 s on 16 vCPUs (AMD EPYC).", "PBEsol single points in our DFT code, with a search for lower electronic states (132 atoms): 223 s on 16 vCPUs (Intel Xeon 6975P-C)."]}